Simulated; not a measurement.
{"formula": "BaBi2B4O10", "space_group": "P2_1/c", "property": "point defect", "of": {"defect": "F on O's site", "site": ["O", "4e", 0.4385, 0.124, 0.4054]}, "method": {"name": "HSE06 supercell at one k-point, with the atoms held where r²SCAN left them after a search in PBEsol, and corrected for its size", "program": "VASP 6.6.1, with our DFT code for the band gap and the permittivities, and pydefect 0.10.1 for the correction"}, "notes": ["Only the nearest neighbours are listed, so longer bonds may be left out.", "The remaining notes are on the crystal's structure and ground state.", "With spin–orbit coupling a gap in r²SCAN is usually too narrow, so it needn't be nearer the real one than the gap without."], "caution": "Some of these results are doubtful; see the notes after them.", "values": {"host_band_gap_eV": 4.7, "stable_charges": [1, 0, -1], "transition_levels": [{"charges": "+1/0", "above_valence_band_eV": 3.79, "below_conduction_band_eV": 0.91}, {"charges": "0/-1", "above_valence_band_eV": 3.93, "below_conduction_band_eV": 0.77}]}, "structure": {"cell": {"a": 10.173, "b": 6.392, "c": 12.491, "beta": 102.99}, "sites": [["Ba", "4e", 0.1276, 0.0936, 0.3765], ["Bi", "4e", 0.273, 0.6493, 0.6283], ["Bi", "4e", 0.4834, 0.178, 0.6169], ["B", "4e", 0.0063, 0.1094, 0.1048], ["B", "4e", 0.1971, 0.1292, 0.659], ["B", "4e", 0.2166, 0.5842, 0.3276], ["B", "4e", 0.3879, 0.2049, 0.8297], ["O", "4e", 0.0556, 0.5818, 0.6374], ["O", "4e", 0.0889, 0.2353, 0.5766], ["O", "4e", 0.1264, 0.6641, 0.3996], ["O", "4e", 0.1323, 0.0083, 0.73], ["O", "4e", 0.2733, 0.5024, 0.0966], ["O", "4e", 0.2874, 0.7272, 0.7982], ["O", "4e", 0.2889, 0.2124, 0.2257], ["O", "4e", 0.313, 0.0653, 0.8885], ["O", "4e", 0.4385, 0.124, 0.4054], ["O", "4e", 0.4959, 0.0965, 0.7901]], "relaxed_in": "r²SCAN", "starting_structure": "a calculated one from the Materials Project"}, "ground_state": {"method": "r²SCAN", "program": "our DFT code", "energy_above_hull_meV_per_atom": 0, "magnetic_order": "none"}, "notes_on_the_results": {"notes": ["Charges from +1 to −1 were calculated, in a supercell of 136 atoms whose images lie 12.0 Å apart. There, at one mean-value k-point, away from Γ, VASP relaxed twelve defect structures with PBEsol, and then, with r²SCAN, the best at each charge that the defect held. A relaxation stops, often at its first step in the second functional, once it is predicted to gain under 4 meV more in the first or 8 meV in the second, and that gain is counted. One that runs out of steps may have up to 50 meV left. The size correction (after Kumagai and Oba) uses a static permittivity of 11.1 to 16.0 by axis. Of three sites it is on the one that is lowest at a charge of +1, by 0.53 and 0.96 eV in PBEsol. Its other charges were started only there, and on another site its levels may differ. Of the ten sites that O has, only three were calculated.", "VASP then ran HSE06 on four of the defect's structures and on the perfect cell, with the atoms held. Those are the states that were stable in r²SCAN or might become so, and the hybrid hasn't tested any other charge. The valence-band top is the perfect cell's highest level, moved by r²SCAN's step from its k-point to the true top, and the gap of 4.7 eV is HSE06's by our DFT code. These values leave out spin–orbit coupling, which narrows the ground state's gap by 0.41 eV.", "As the Fermi level rises through the gap, the defect's charge goes from +1 to 0, then −1. (+1/0) lies 3.79 eV above the valence-band top and 0.91 eV below the conduction-band bottom. (0/−1) lies 3.93 eV above the valence-band top and 0.77 eV below the conduction-band bottom.", "Counting from the valence-band top, the study from r²SCAN's energies, in the same gap, has (+1/0) at 3.48 eV; (0/−1) unsettled at 4.32 eV. That study's energy at a charge of 0 isn't plain r²SCAN's, whose self-interaction tends to spread a carrier. The trapped electron's energy is taken from its orbital, as calculated in the same structure without that carrier.", "At a charge of +1, it has 1 B at 1.55 Å, where O had 1 B at 1.46 Å and 1 Bi at 2.13 Å (of which 1 Bi is now 2.44 Å away). At a charge of 0, with one unpaired electron and 51% of the atoms' spin on one Bi, it has 1 B at 1.49 Å, where O had 1 B at 1.46 Å and 1 Bi at 2.13 Å (of which 1 Bi is now 2.62 Å away). At a charge of −1, it has 1 B at 1.47 Å, where O had 1 B at 1.46 Å and 1 Bi at 2.13 Å (of which 1 Bi is now 2.73 Å away).", "With self-interaction taken out, the study in r²SCAN traps an electron 1.22 eV from the conduction-band bottom, at a charge of 0. Methods can differ by half an eV or more on such a carrier, even on one structure.", "The charge 0 is stable by only 0.07 eV, which is within this method's error, so it may not be stable at all. In the study in r²SCAN, the last electron at a charge of −1 is bound hardly more deeply, if at all, than one that traps itself in the perfect crystal, which gains 0.56 eV with its self-interaction avoided. So it may belong or pass to the host, and that charge may not be stable. In such a compound of Bi, HSE06's gap may be too wide as well as too narrow, and the levels' depths err with it.", "The remaining notes are on the crystal's structure and ground state.", "The ground state's band edges weren't searched for again with spin–orbit coupling, so its gap with that may be too wide.", "Without spin–orbit coupling, a wide gap in r²SCAN of an oxide of Bi is typically within about 10% of the measured edge of absorption."], "on_the_method": {"known_error": "Twenty donors' levels were 0.13 eV from measured ones on average, but the eight deeper than 0.1 eV were 0.3 off and the worst 1.2."}}, "run_times": {"this_property": ["Our DFT code, r²SCAN single point (68 atoms, 18 k-points): 20 s on 16 vCPUs (AMD EPYC).", "Our DFT code, HSE06 single point with band energies (68 atoms, 12 k-points, bands at 2 k-points): 6.1 min on 32 vCPUs (AMD EPYC).", "Our DFT code, r²SCAN single point with band energies (68 atoms, 30 k-points, bands at 4 k-points): 18 s on 16 vCPUs (AMD EPYC).", "Our DFT code, r²SCAN DFPT Γ-point phonons, permittivity and Born charges with their ground state (68 atoms, 18 k-points, further k-points of its own for the field's response): 7.0 min on 16 vCPUs (AMD EPYC).", "pydefect, finite-size charge corrections, 19 runs: 2 to 10 s each on 4 vCPUs, summing to 75 s.", "Its runs, timed or not, include those on the perfect crystal, and the semilocal search for the defect's structures."]}}